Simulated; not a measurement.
{"film": "amorphous InGaZnO₄ of low density (5.53 g/cm³)", "defect": "one added H", "method": "Plane-wave PAW DFT in VASP 6.6.1, with the potentials In_d, Ga_d_GW, Zn, O and H, at 450 eV, in a periodic amorphous cell of about 72 metal atoms, made self-consistent at the one k-point (¼, ¼, ¼). Each run begins with a rough one in PBEsol, which in a charged cell gives a BRMIX warning, as it starts from neutral atoms. Every run is a single point at a structure that r²SCAN relaxed in our DFT code, in a cell that a learned potential had quenched. A defect's structure is a minimum from a search about one site. It needn't be the lowest there, nor its charge the stable one. The cell has one defect for about 100 O, and a uniform background cancels any charge. Its O are matched to the perfect film's by the least movement, which also names any vacant site, and a distance from the defect is from the nearest of that site and its H. r²SCAN and LAK are meta-GGAs, and HSE06 is a screened hybrid. A shift is a core electron's binding energy, as XPS sees it, less its element's mean in the perfect cell. An initial-state shift has no hole, and is that of the depth of r²SCAN's 1s level, for the metals too. A shift with the hole comes from the cost in total energy of taking an electron from one atom's O 1s, In 3d, Ga 2p or Zn 2p shell and out of the cell, while the valence electrons relax, without spin, and the atoms and the other core electrons are held. That cost less the 1s level's depth is set against its mean over eight O, or two atoms of that metal, drawn at random from the perfect cell, and the difference is added to the initial-state shift. A defect's cell is aligned with the perfect one on the levels of the half of the atoms that lie furthest from the defect. The atoms described are any hydroxyl's O, the nearest metal to any H on metal and, where electrons are trapped, the nearby metal or pair of metals whose spheres gain most s electrons in r²SCAN. Beside an H, those must also match the metals that hold the electrons in our DFT code. If that leaves no O or no metal, the most changed one is added, which is that within 4 Å whose 1s level the defect moves most, up or down. In, Ga and Zn count as bonded to O within 2.65, 2.35 and 2.5 Å, and to H within 2.45, 2.2 and 2.25, and H to O within 1.3.", "film's_making": "The film is modelled by 8 cubic, periodic and stoichiometric cells of 168 atoms, with no surface and no hydrogen of their own. A learned potential cooled each from a melt, at 10 K/ps from 1,900 to 700 K, in a swollen box that it then released, which left it less dense, with wider voids. r²SCAN relaxed the cells to zero pressure, though a cube keeps a shear stress of about 1 GPa, and aged them: it put a vacancy (neutral, and +2) or a proton at each O, or a hydride beside each metal atom, relaxed, undid that and relaxed again, and kept any form that was over 0.04 eV lower with no O–O or metal–metal bond. A wider search can still find lower ones. A sputtered or ALD film isn't made so, and its structure may differ.", "known_errors": "An initial-state shift can have the wrong sign beside a defect: in our first 450 or so defects, r²SCAN's hole added 0.4 to 1.0 eV at a hydroxyl, and took 0.3 to 1.0 eV from a metal with trapped electrons, 0.2 ± 0.1 from a hydride's metal and 0.1 ± 0.2 from an O beside a vacancy. Beside a charged defect that was alone, with no free carriers, the shifts would be roughly 0.2 eV higher for each positive charge and lower for each negative one, which can be 100% of them, and that isn't added. The few drawn atoms leave the zero of the shifts with a hole unsure by about 0.04 eV, or 8% of a shift of 0.5 eV. In five defects' cells, a cutoff of 600 eV or four k-points moved r²SCAN's shifts by at most 0.01 eV, or 2% of their mean size. Between gases, such shifts were within about 5% of those of PySCF with all electrons, though each metal had only two or three gases. No larger cell was tried, and no second code has repeated a film.", "lab_check": "Against hydroxyls' measured O 1s shifts in eight crystalline hydroxides and oxyhydroxides, r²SCAN's were 14% (0.16 eV) off on average, mostly too small, which passes our bar of 25%. LAK's and HSE06's were 12% off. In amorphous InGaZnO₄, ZnGa₂O₄ and ZnAl₂O₄, seven separations of O 1s from a metal's line, less the same in that metal's own oxide, were 92% (0.23 eV) off in r²SCAN, which misses that bar, though the sources themselves scatter by 0.1 to 0.3 eV. The shifts of metal–metal bonds in GaSe and InSe had the right sign and were 33% too small, but are too few for a test. No shift at a vacancy or a hydride was checked.", "series": "XPS shifts: added H atoms in amorphous InGaZnO₄ of low density (5.53 g/cm³)", "cell": {"name": "cell 2, site 81", "atoms_with_no_defect": "In24 Ga24 Zn24 O96", "side_Å": 12.94, "film's_density_g/cm³": 5.53}, "charge": "−1", "hydrogen_is": "H on metal", "atoms_within_4_Å_of_the_defect_or_described_below,_by_their_numbers_in_this_cell,_xyz_in_Å": "H 168: 0.00 0.00 0.00; Zn 62: -1.02 1.22 0.76; In 15: -0.98 -0.27 -1.66; O 95: -0.62 -2.23 -0.75; Zn 50: 1.78 0.30 1.72; O 139: 0.09 0.96 2.32; O 130: 2.34 1.11 -0.16; O 124: -2.31 1.01 -0.67; O 81: 0.53 1.15 -2.28; Ga 35: 1.19 2.33 -0.98; O 77: -0.23 3.01 0.08; In 18: 0.40 -2.86 1.17; O 108: 1.88 -1.61 1.91; Zn 67: 0.96 -2.70 -1.95; O 94: -0.33 -1.40 -3.37; In 3: 3.38 -0.18 -1.43; O 109: -1.40 -2.66 2.17; O 154: -2.67 0.50 2.67; O 92: 2.32 -1.46 -2.73; Ga 32: -1.13 1.09 3.63", "about_this_form": ["This form came from a search for H on metal, which usually isn't the lowest at this charge: in r²SCAN a hydroxyl beside a metal–metal bond is often lower."], "atoms": [{"line": "O 1s of atom 124", "is": "the most changed O within 4 Å", "neighbours_(and_how_many_O_each_metal_has)": "Zn at 1.94 Å (3 O), In at 2.07 Å (6 O), In at 2.10 Å (5 O)", "from_the_defect_Å": 2.61, "in_the_perfect_film": "Zn at 1.87 Å (4 O), In at 2.06 Å (5 O), In at 2.13 Å (6 O)", "moved_from_there_Å": 0.14, "initial-state_shift_in_r²SCAN_eV": -0.57, "of_which_the_change_from_the_perfect_film_eV": -0.57, "shift_with_the_hole_eV": {"r²SCAN": -0.8, "LAK": -0.79, "HSE06": -0.84}}, {"line": "Zn 2p of atom 62", "is": "the nearest metal to an H on metal", "neighbours": "O at 1.93, 1.94 and 2.07 Å; H at 1.76 Å; nearest metal In at 2.84 Å", "from_the_defect_Å": 1.76, "in_the_perfect_film": "O at 1.87, 1.91, 2.05 and 2.31 Å; nearest metal Ga at 2.75 Å", "moved_from_there_Å": 0.33, "initial-state_shift_in_r²SCAN_eV": 0.09, "of_which_the_change_from_the_perfect_film_eV": -0.46, "shift_with_the_hole_eV": {"r²SCAN": -0.17, "LAK": -0.21, "HSE06": -0.19}}], "other_atoms_within_4_Å": {"columns": "the atom (and its neighbours), its distance from the defect in Å, its initial-state shift in r²SCAN, and the change in that from the perfect film, in eV", "rows": ["In 15 (5 O and 1 H, was 5 O) 1.94 -0.02 -0.29", "O 95 (In2GaZn) 2.43 0.01 -0.49", "Zn 50 (4 O) 2.49 -0.73 -0.10", "O 139 (GaZn2) 2.51 -0.54 -0.48", "O 130 (InGaZn2) 2.60 0.04 -0.14", "O 81 (In2Ga) 2.61 -0.40 -0.35", "Ga 35 (4 O) 2.79 -0.24 -0.21", "O 77 (InGaZn2) 3.02 0.25 -0.24", "In 18 (6 O) 3.11 -0.17 -0.06", "O 108 (In2Zn) 3.13 -0.52 -0.02", "Zn 67 (5 O) 3.47 -0.12 -0.07", "O 94 (InGaZn2) 3.66 -0.16 -0.10", "In 3 (5 O) 3.68 0.04 -0.01", "O 109 (In2Zn) 3.71 -0.32 -0.05", "O 154 (GaZn2, was GaZn3) 3.80 0.36 -0.26", "O 92 (InGaZn2) 3.87 0.19 0.04", "Ga 32 (4 O) 3.95 -0.08 -0.39"]}, "initial-state_shifts_in_r²SCAN_of_the_cell's_96_O": {"mean_change_from_the_perfect_film_of_the_11_within_4_Å_eV": -0.24, "greatest_eV": {"here": 0.71, "at_the_same_sites_in_the_perfect_film": 0.8}, "number_over_+0.8_eV": {"here": 0, "at_the_same_sites_in_the_perfect_film": 1}}, "rough_addition_to_the_shifts_beside_the_defect_if_it_were_alone,_with_no_background_or_free_carriers,_as_a_point_charge_in_the_film's_calculated_static_permittivity_eV": -0.23, "mean_seconds_for_one_hole_on_16_vCPUs,_with_the_last_two_starting_from_r²SCAN's_orbitals": {"the start in PBEsol": 266, "r²SCAN": 408, "LAK": 458, "HSE06": 2516}, "run_times": ["r²SCAN ground state, with core levels and field gradients, in VASP, 2 runs (168 to 169 atoms): 1,153 to 1,280 s each on 16 vCPUs (Intel Xeon).", "single points with a core hole in r²SCAN, then LAK, then HSE06, in VASP, 2 runs (169 atoms): 3,120 to 4,183 s each on 16 vCPUs (AMD EPYC, Intel Xeon).", "LAK ground state, with core levels and field gradients, in VASP (169 atoms): 544 s on 16 vCPUs (Intel Xeon).", "HSE06 ground state, with core levels and field gradients, in VASP (169 atoms): 3,931 s on 16 vCPUs (AMD EPYC)."]}